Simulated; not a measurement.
{"series": "β-Hydride elimination from Et in MEt2, in the gas", "what_changes": "the central atom, M", "about": "These values are gathered from the members' own records, and the series may have further members that aren't given here. A pair of members is compared in the methods that have both. The methods disagree on it if two put it in opposite orders, each by more than any stated margin, and it's otherwise too close to tell if one is within that margin. Signs are counted likewise. A percentage is null where the mean size is within the margin. Agreement between methods doesn't show that they're right.", "quantities": [{"quantity": "the reaction's enthalpy at 298 K, in kJ/mol", "methods_and_checks": ["Single points, in Gaussian bases, on PBE0-D3(BJ) structures, with shared vibrational and spin–orbit terms. CCSD(T) is in a triple-zeta basis, with MP2's correction to quadruple zeta. A member may never have been made. The check that follows covers only the members that are marked as within it. On 16 measured enthalpies of reductive elimination (of H2, CH4, SiH4 or a halogen, mostly from groups 13 and 14), ωB97M-V is off by a mean of 11 kJ/mol (3.7%), and passes the marks that were set beforehand."], "members": [{"member": "BeEt2", "ωB97M-V": 124.2, "PBE0-D3(BJ)": 140.2, "r²SCAN-D4": 131.4, "ωB97M(2)": 123.9, "CCSD(T)": 120.0}, {"member": "MgEt2", "ωB97M-V": 93.5, "PBE0-D3(BJ)": 108.6, "r²SCAN-D4": 99.9, "ωB97M(2)": 96.0, "CCSD(T)": 93.0}, {"member": "CaEt2", "ωB97M-V": 84.3, "PBE0-D3(BJ)": 102.2, "r²SCAN-D4": 99.8, "ωB97M(2)": 86.9, "CCSD(T)": 87.7}, {"member": "SrEt2", "ωB97M-V": 86.1, "PBE0-D3(BJ)": 103.3, "r²SCAN-D4": 99.9, "ωB97M(2)": 90.6, "CCSD(T)": 91.2}, {"member": "BaEt2", "ωB97M-V": 94.4, "PBE0-D3(BJ)": 111.2, "r²SCAN-D4": 107.1, "ωB97M(2)": 98.1, "CCSD(T)": 93.7}, {"member": "ZnEt2", "ωB97M-V": 99.5, "PBE0-D3(BJ)": 115.1, "r²SCAN-D4": 107.8, "ωB97M(2)": 104.6, "CCSD(T)": 105.9}, {"member": "CdEt2", "ωB97M-V": 86.7, "PBE0-D3(BJ)": 102.3, "r²SCAN-D4": 94.5, "ωB97M(2)": 91.5, "CCSD(T)": 90.1}, {"member": "GeEt2", "ωB97M-V": 116.4, "PBE0-D3(BJ)": 131.1, "r²SCAN-D4": 123.8, "ωB97M(2)": 119.6, "CCSD(T)": 114.9}, {"member": "SnEt2", "ωB97M-V": 107.2, "PBE0-D3(BJ)": 121.7, "r²SCAN-D4": 114.2, "ωB97M(2)": 110.8, "CCSD(T)": 106.8}, {"member": "PbEt2", "ωB97M-V": 99.8, "PBE0-D3(BJ)": 114.6, "r²SCAN-D4": 107.6, "ωB97M(2)": 104.9, "CCSD(T)": 101.0}, {"member": "SEt2", "ωB97M-V": 92.0, "PBE0-D3(BJ)": 106.6, "r²SCAN-D4": 97.9, "ωB97M(2)": 93.5, "CCSD(T)": 88.1}, {"member": "SeEt2", "ωB97M-V": 93.4, "PBE0-D3(BJ)": 107.5, "r²SCAN-D4": 98.9, "ωB97M(2)": 96.5, "CCSD(T)": 91.6}, {"member": "TeEt2", "note": "In ωB97M-V, the saddle is a mixture of spins (⟨S²⟩ is 0.11, against 0.00 for a pure singlet), and its energy isn't corrected for that. Its own record has more doubts.", "ωB97M-V": 97.4, "PBE0-D3(BJ)": 111.6, "r²SCAN-D4": 102.9, "ωB97M(2)": 100.8, "CCSD(T)": 97.1}], "agreement": {"margin": 4.0, "all methods": {"on_each_member's_sign": {"agree": 13, "disagree": 0}, "on_each_pair's_order": {"agree": 47, "disagree": 1, "too_close_to_tell": 30}}, "PBE0-D3(BJ) against ωB97M-V": {"on_each_member's_sign": {"agree": 13, "disagree": 0}, "on_each_pair's_order": {"agree": 60, "disagree": 0, "too_close_to_tell": 18}, "mean_difference": 15.5, "mean_absolute_difference_as_percent_of_the_mean_size": 15.8, "mean_absolute_difference_in_changes_between_members_as_percent_of_their_mean_size": 10.5}, "r²SCAN-D4 against ωB97M-V": {"on_each_member's_sign": {"agree": 13, "disagree": 0}, "on_each_pair's_order": {"agree": 52, "disagree": 0, "too_close_to_tell": 26}, "mean_difference": 8.52, "mean_absolute_difference_as_percent_of_the_mean_size": 8.7, "mean_absolute_difference_in_changes_between_members_as_percent_of_their_mean_size": 26.7}, "ωB97M(2) against ωB97M-V": {"on_each_member's_sign": {"agree": 13, "disagree": 0}, "on_each_pair's_order": {"agree": 61, "disagree": 0, "too_close_to_tell": 17}, "mean_difference": 3.29, "mean_absolute_difference_as_percent_of_the_mean_size": 3.4, "mean_absolute_difference_in_changes_between_members_as_percent_of_their_mean_size": 13.1}, "CCSD(T) against ωB97M-V": {"on_each_member's_sign": {"agree": 13, "disagree": 0}, "on_each_pair's_order": {"agree": 52, "disagree": 0, "too_close_to_tell": 26}, "mean_difference": 0.477, "mean_absolute_difference_as_percent_of_the_mean_size": 2.6, "mean_absolute_difference_in_changes_between_members_as_percent_of_their_mean_size": 28.9}}}, {"quantity": "the saddle point's enthalpy over the separate reactants at 298 K, in kJ/mol", "methods_and_checks": ["Single points, in Gaussian bases, on PBE0-D3(BJ) structures, with shared vibrational and spin–orbit terms. CCSD(T) is in a triple-zeta basis, with MP2's correction to quadruple zeta. A member may never have been made. The check that follows covers only the members that are marked as within it. A check on 9 measured activation energies (of β-hydride elimination from alkyls of B, Al and Ga, and of the decay of SiH4, Si2H6 and GeH4) missed its marks, as only 5 gave a saddle in PBE0. With ωB97M-V added for such saddles, 9 of the same cases give one, and ωB97M-V is off by a mean of 10 kJ/mol (6.3%), and most on Si2H6, whose saddle lies under its products. Its changes between like molecules are 83% off, and too few are clear for a verdict."], "members": [{"member": "BeEt2", "ωB97M-V": 134.0, "PBE0-D3(BJ)": 123.9, "r²SCAN-D4": 113.4, "ωB97M(2)": 139.7, "CCSD(T)": 136.5}, {"member": "MgEt2", "ωB97M-V": 136.5, "PBE0-D3(BJ)": 130.0, "r²SCAN-D4": 114.6, "ωB97M(2)": 142.4, "CCSD(T)": 138.1}, {"member": "CaEt2", "note": "In enthalpy the saddle lies below the separate products, so parting those takes more than this barrier.", "ωB97M-V": 73.6, "PBE0-D3(BJ)": 75.1, "r²SCAN-D4": 67.0, "ωB97M(2)": 77.1, "CCSD(T)": 75.3}, {"member": "SrEt2", "note": "In enthalpy the saddle lies below the separate products, so parting those takes more than this barrier.", "ωB97M-V": 76.0, "PBE0-D3(BJ)": 78.7, "r²SCAN-D4": 71.0, "ωB97M(2)": 80.5, "CCSD(T)": 78.6}, {"member": "BaEt2", "note": "In enthalpy the saddle lies below the separate products, so parting those takes more than this barrier.", "ωB97M-V": 76.2, "PBE0-D3(BJ)": 82.5, "r²SCAN-D4": 75.6, "ωB97M(2)": 80.2, "CCSD(T)": 77.5}, {"member": "ZnEt2", "ωB97M-V": 188.2, "PBE0-D3(BJ)": 184.2, "r²SCAN-D4": 169.8, "ωB97M(2)": 190.3, "CCSD(T)": 187.6}, {"member": "CdEt2", "ωB97M-V": 207.6, "PBE0-D3(BJ)": 207.2, "r²SCAN-D4": 196.7, "ωB97M(2)": 211.9, "CCSD(T)": 213.3}, {"member": "GeEt2", "note": "In enthalpy the saddle lies below the separate products, so parting those takes more than this barrier.", "ωB97M-V": 73.8, "PBE0-D3(BJ)": 63.7, "r²SCAN-D4": 48.3, "ωB97M(2)": 71.2, "CCSD(T)": 67.6}, {"member": "SnEt2", "note": "In enthalpy the saddle lies below the separate products, so parting those takes more than this barrier.", "ωB97M-V": 86.1, "PBE0-D3(BJ)": 80.9, "r²SCAN-D4": 66.4, "ωB97M(2)": 85.4, "CCSD(T)": 83.9}, {"member": "PbEt2", "note": "In enthalpy the saddle lies below the separate products, so parting those takes more than this barrier.", "ωB97M-V": 99.3, "PBE0-D3(BJ)": 95.0, "r²SCAN-D4": 83.2, "ωB97M(2)": 99.1, "CCSD(T)": 96.6}, {"member": "SEt2", "ωB97M-V": 286.6, "PBE0-D3(BJ)": 269.9, "r²SCAN-D4": 250.2, "ωB97M(2)": 286.6, "CCSD(T)": 274.5}, {"member": "SeEt2", "ωB97M-V": 265.7, "PBE0-D3(BJ)": 246.2, "r²SCAN-D4": 227.9, "ωB97M(2)": 265.1, "CCSD(T)": 250.6}, {"member": "TeEt2", "note": "In ωB97M-V, the saddle is a mixture of spins (⟨S²⟩ is 0.11, against 0.00 for a pure singlet), and its energy isn't corrected for that. The DFT code warned of the saddle in r²SCAN-D4 (changed spin), so that method's value is less sure.", "ωB97M-V": 255.0, "PBE0-D3(BJ)": 231.9, "r²SCAN-D4": 213.7, "ωB97M(2)": 255.2, "CCSD(T)": 232.9}], "agreement": {"margin": 4.0, "all methods": {"on_each_member's_sign": {"agree": 13, "disagree": 0}, "on_each_pair's_order": {"agree": 68, "disagree": 2, "too_close_to_tell": 8}}, "PBE0-D3(BJ) against ωB97M-V": {"on_each_member's_sign": {"agree": 13, "disagree": 0}, "on_each_pair's_order": {"agree": 69, "disagree": 0, "too_close_to_tell": 9}, "mean_difference": -6.88, "mean_absolute_difference_as_percent_of_the_mean_size": 5.6, "mean_absolute_difference_in_changes_between_members_as_percent_of_their_mean_size": 11.2}, "r²SCAN-D4 against ωB97M-V": {"on_each_member's_sign": {"agree": 13, "disagree": 0}, "on_each_pair's_order": {"agree": 68, "disagree": 2, "too_close_to_tell": 8}, "mean_difference": -20.1, "mean_absolute_difference_as_percent_of_the_mean_size": 13.3, "mean_absolute_difference_in_changes_between_members_as_percent_of_their_mean_size": 16.3}, "ωB97M(2) against ωB97M-V": {"on_each_member's_sign": {"agree": 13, "disagree": 0}, "on_each_pair's_order": {"agree": 71, "disagree": 0, "too_close_to_tell": 7}, "mean_difference": 2.01, "mean_absolute_difference_as_percent_of_the_mean_size": 1.8, "mean_absolute_difference_in_changes_between_members_as_percent_of_their_mean_size": 3.6}, "CCSD(T) against ωB97M-V": {"on_each_member's_sign": {"agree": 13, "disagree": 0}, "on_each_pair's_order": {"agree": 71, "disagree": 0, "too_close_to_tell": 7}, "mean_difference": -3.51, "mean_absolute_difference_as_percent_of_the_mean_size": 3.9, "mean_absolute_difference_in_changes_between_members_as_percent_of_their_mean_size": 9.7}}}]}